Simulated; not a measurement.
{"formula": "TmNi2Si2", "space_group": "I4/mmm", "property": "orbital make-up of the electronic states", "method": {"name": "r²SCAN, with Löwdin's projections of the states", "program": "our DFT code", "known_error": "In our tests on 61 crystals, our DFT code and VASP agreed within 0.05 eV on a centre and 1 point on a share nine times in ten, but another choice of orbitals often changes a share by 10 to 60% of itself, and typically moves a centre by 0.1 eV, or by 0.3 for an early metal's d and 0.7 for a metal's p."}, "notes": ["Our DFT code projects the states on free atoms' orbitals, made orthogonal by Löwdin's method, and our own script averages over energy, so counts and shares are approximate.", "A shell's centre is the mean energy of the middle 80% of its filled states, over all its element's atoms, and its marks are the means around their 10% and 90% points. Its count includes its share of the bonds, so a formally empty shell has one too.", "Energies are from the Fermi level, and states are counted down to −12 eV, or −17 for Tm 5d and Si 3p. A shell may have gaps between its marks, so its centre is a mean and needn't be a level. Weight in a distant band can pull a mark far out, and the centre too.", "Densities of states are of both spins, and are converged to about 5%, except beside narrow peaks and in dips. Those at the Fermi level are averaged over about 0.1 eV, so beside a steep edge they take in its tail.", "The rest of the states lies in shells that aren't named, such as most elements' outer s, or in no orbital, as between the atoms. Most metals' empty p shells aren't projected on, so their neighbours' counts and shares take in part of that weight.", "The d shell of Tm is wide enough to take in part of the neighbours' states, so its weight in the filled states and at the Fermi level can be too high.", "The remaining notes are on the crystal's structure and ground state.", "Tm is calculated as trivalent, with its 4f electrons held in the core, so their moment and levels are left out. Its PAW file is pslibrary's, regenerated with an added f projector that was set by agreement with VASP."], "values": {"filled_shells": {"Tm 5d": {"electrons_per_atom": 2.3, "centre_eV": -3.1, "lower_mark_eV": -8.6, "upper_mark_eV": -0.4}, "Ni 3d": {"electrons_per_atom": 8.9, "centre_eV": -2.42, "lower_mark_eV": -4.0, "upper_mark_eV": -0.9}, "Si 3p": {"electrons_per_atom": 3.1, "centre_eV": -3.82, "lower_mark_eV": -6.8, "upper_mark_eV": -1.1}}, "states_at_the_fermi_level_per_eV_per_atom": 0.6, "mean_states_per_eV_per_atom_in_ranges_from_the_fermi_level": {"−1.5 to 0 eV": 0.65, "−0.3 to 0 eV": 0.69, "0 to 0.3 eV": 0.47, "0 to 1.5 eV": 0.32}, "shares_at_the_fermi_level_percent": {"Ni 3d": 48, "Tm 5d": 22, "Si 3p": 22, "the rest": 8}, "states_at_the_fermi_level_per_eV_per_atom_of_its_element": {"Tm 5d": 0.65, "Ni 3d": 0.72, "Si 3p": 0.32}}, "structure": {"cell": {"a": 3.908, "c": 9.439}, "sites": [["Tm", "2a", 0, 0, 0], ["Ni", "4d", 0, 0.5, 0.25], ["Si", "4e", 0, 0, 0.3736]], "relaxed_in": "r²SCAN", "starting_structure": "a calculated one from the Materials Project"}, "ground_state": {"method": "r²SCAN", "program": "our DFT code", "energy_above_hull_meV_per_atom": 0, "magnetic_order_without_4f_moments": "none"}, "notes_on_the_results": {"notes": ["Within 1.5 eV of the Fermi level the density of states, per eV and atom and averaged over about 0.1 eV, is highest (0.94) at −1.45 eV. Within 1.5 eV of the Fermi level it is lowest (0.16) at the upper end of that range."]}, "run_times": {"this_property": ["Our DFT code, r²SCAN single point with density of states (5 atoms, 10×10×10 k-mesh, 18×18×18 k-mesh for the density of states): 30 s on 4 vCPUs (AMD EPYC)."]}}